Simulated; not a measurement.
{"material": "amorphous Hf₀.₉Sc₀.₁O₁.₉₅ on 4H-SiC", "family": "amorphous insulators on GaN and silicon carbide", "design": {"channel": "4H-SiC", "host": "Hf", "guest": "Sc", "share": 0.1, "nitrogen": 0}, "what": "one periodic stack of amorphous Hf₀.₉Sc₀.₁O₁.₉₅ and 4H-SiC(0001), with two interfaces", "formula": "Hf32Sc4C120H24O82Si120", "method": "Quenched from the melt with the learned potential PET-MAD, and partly relaxed in r²SCAN with the channel's inner planes held. The barriers use this stack's line-up, HSE06 edges for the channel, and dielectric-dependent PBE0 edges for the vibrating glass. The channel is two mirrored halves, whose backs are capped with hydrogen and face each other across a gap.", "check_against_measurements": {"summary": "Barriers for holes were compared with 18 photoemission values from three groups, mostly of simple oxides on GaN. A change of insulator within one group's values was 0.63 eV off, against 1.03 eV for predicting no change, but among the metal oxides alone it was hardly better than predicting no change. Barriers for electrons failed the same check (1.6 eV off, no better than no change), and oxynitrides, the interface's own dipole and the other properties are unchecked.", "properties": {"barrier for holes": {"bar": "missed, with an error in a change of 0.63 eV, where 0.5 was allowed and predicting no change gives 1.03", "least_change_taken_as_resolved": "0.65 eV"}}, "failed": {"barrier for electrons": "an error in a change of 1.63 eV, against a bar of 0.50 and 1.60 for predicting no change"}}, "known_limit": "Against 12 measured cases on GaN and SiC, ten of this method's conduction edges were within about 0.8 eV, as often high as low. MgO's was about 3 eV too low, and that of an oxide of Al and Ti 1.5 eV too high. So a change in the barrier for electrons between insulators was no better than predicting none.", "caveats": ["By our own rule, a cell is partly crystallised if its cations' strongest Bragg peak is over half a perfect crystal's. Glassy ones have 0.15 to 0.4 of it, and some lie between.", "The hybrid's gaps of these glasses can miss those of real films by about 2 eV either way. Silica's is 9.9 eV against a measured 8.9 (Afanas'ev and Stesmans, 2000), and MgO's barriers on GaN are 2.3 eV for holes and 0.1 for electrons, against a measured 1.2 and 2.8 (Supardan and colleagues, 2019)."], "against_photoemission": "This very pair wasn't compared. In the check's HfO₂ on 4H-SiC, the insulator's conduction edge over the channel's valence edge is 0.23 eV above one group's measured value, and the barrier for holes is 0.57 eV above one group's measured value. This design may miss by another amount.", "quench_ps": 13.8, "partly_crystallised": false, "strongest_bragg_peak_of_the_cations": 0.277, "barriers_ev": {"electrons": 0.824, "holes": 2.1}, "r2scan_gap_at_one_k_point_ev": 3.074, "largest_force_left_ev_angstrom": 0.092, "structure_from_learned_potential": {"lattice_angstrom": [[9.228, 5.328, 0.0], [-9.228, 5.328, 0.0], [0.0, 0.0, 46.36]], "sites_fractional": [["Si", 0.0016, 0.5028, 0.5913], ["Si", 0.1663, 0.8337, 0.5916], ["Si", 0.9974, 0.0051, 0.5931], ["Si", 0.1678, 0.3374, 0.592], ["Si", 0.3331, 0.6692, 0.5902], ["Si", 0.3286, 0.165, 0.5933], ["Si", 0.4935, 0.4962, 0.5888], ["Si", 0.665, 0.8329, 0.5899], ["Si", 0.4994, 0.0065, 0.5918], ["Si", 0.6712, 0.3392, 0.5906], ["Si", 0.8318, 0.6668, 0.5914], ["Si", 0.8305, 0.1664, 0.5911], ["C", 0.1659, 0.6683, 0.5771], ["C", 0.3317, 0.0016, 0.578], ["C", 0.1653, 0.1688, 0.5788], ["C", 0.3302, 0.5012, 0.5764], ["C", 0.5005, 0.8384, 0.5781], ["C", 0.4981, 0.3299, 0.5782], ["C", 0.665, 0.6658, 0.5772], ["C", 0.8318, 0.001, 0.5776], ["C", 0.6668, 0.1696, 0.5775], ["C", 0.836, 0.5042, 0.5772], ["C", 0.9986, 0.8367, 0.5793], ["C", 0.9987, 0.3335, 0.5786], ["Si", 0.1663, 0.6669, 0.5368], ["Si", 0.3331, 0.0005, 0.5372], ["Si", 0.1665, 0.1669, 0.5375], ["Si", 0.3322, 0.4998, 0.5363], ["Si", 0.5, 0.8346, 0.537], ["Si", 0.4992, 0.3317, 0.5371], ["Si", 0.6667, 0.6666, 0.5366], ["Si", 0.8334, 0.0004, 0.5369], ["Si", 0.6666, 0.167, 0.5368], ["Si", 0.834, 0.5009, 0.5367], ["Si", 0.9998, 0.8342, 0.5376], ["Si", 0.9998, 0.3333, 0.5372], ["C", 0.1667, 0.5, 0.5233], ["C", 0.3333, 0.8333, 0.5233], ["C", 0.1667, 1.0, 0.5233], ["C", 0.3333, 0.3333, 0.5233], ["C", 0.5, 0.6667, 0.5233], ["C", 0.5, 0.1667, 0.5233], ["C", 0.6667, 0.5, 0.5233], ["C", 0.8333, 0.8333, 0.5233], ["C", 0.6667, 1.0, 0.5233], ["C", 0.8333, 0.3333, 0.5233], ["C", 0.0, 0.6667, 0.5233], ["C", 0.0, 0.1667, 0.5233], ["Si", 0.1667, 0.5, 0.4825], ["Si", 0.3333, 0.8333, 0.4825], ["Si", 0.1667, 1.0, 0.4825], ["Si", 0.3333, 0.3333, 0.4825], ["Si", 0.5, 0.6667, 0.4825], ["Si", 0.5, 0.1667, 0.4825], ["Si", 0.6667, 0.5, 0.4825], ["Si", 0.8333, 0.8333, 0.4825], ["Si", 0.6667, 1.0, 0.4825], ["Si", 0.8333, 0.3333, 0.4825], ["Si", 0.0, 0.6667, 0.4825], ["Si", 0.0, 0.1667, 0.4825], ["C", 0.1667, 0.6667, 0.4689], ["C", 0.3333, 0.0, 0.4689], ["C", 0.1667, 0.1667, 0.4689], ["C", 0.3333, 0.5, 0.4689], ["C", 0.5, 0.8333, 0.4689], ["C", 0.5, 0.3333, 0.4689], ["C", 0.6667, 0.6667, 0.4689], ["C", 0.8333, 0.0, 0.4689], ["C", 0.6667, 0.1667, 0.4689], ["C", 0.8333, 0.5, 0.4689], ["C", 0.0, 0.8333, 0.4689], ["C", 0.0, 0.3333, 0.4689], ["Si", 0.1667, 0.6667, 0.4282], ["Si", 0.3333, 0.0, 0.4282], ["Si", 0.1667, 0.1667, 0.4282], ["Si", 0.3333, 0.5, 0.4282], ["Si", 0.5, 0.8333, 0.4282], ["Si", 0.5, 0.3333, 0.4282], ["Si", 0.6667, 0.6667, 0.4282], ["Si", 0.8333, 0.0, 0.4282], ["Si", 0.6667, 0.1667, 0.4282], ["Si", 0.8333, 0.5, 0.4282], ["Si", 0.0, 0.8333, 0.4282], ["Si", 0.0, 0.3333, 0.4282], ["C", 1.0, 0.5, 0.4147], ["C", 0.1667, 0.8333, 0.4147], ["C", 0.0, 0.0, 0.4147], ["C", 0.1667, 0.3333, 0.4147], ["C", 0.3333, 0.6667, 0.4147], ["C", 0.3333, 0.1667, 0.4147], ["C", 0.5, 0.5, 0.4147], ["C", 0.6667, 0.8333, 0.4147], ["C", 0.5, 1.0, 0.4147], ["C", 0.6667, 0.3333, 0.4147], ["C", 0.8333, 0.6667, 0.4147], ["C", 0.8333, 0.1667, 0.4147], ["Si", 1.0, 0.5, 0.3739], ["Si", 0.1667, 0.8333, 0.3739], ["Si", 0.0, 0.0, 0.3739], ["Si", 0.1667, 0.3333, 0.3739], ["Si", 0.3333, 0.6667, 0.3739], ["Si", 0.3333, 0.1667, 0.3739], ["Si", 0.5, 0.5, 0.3739], ["Si", 0.6667, 0.8333, 0.3739], ["Si", 0.5, 1.0, 0.3739], ["Si", 0.6667, 0.3333, 0.3739], ["Si", 0.8333, 0.6667, 0.3739], ["Si", 0.8333, 0.1667, 0.3739], ["C", 0.1667, 0.6667, 0.3603], ["C", 0.3333, 0.0, 0.3603], ["C", 0.1667, 0.1667, 0.3603], ["C", 0.3333, 0.5, 0.3603], ["C", 0.5, 0.8333, 0.3603], ["C", 0.5, 0.3333, 0.3603], ["C", 0.6667, 0.6667, 0.3603], ["C", 0.8333, 0.0, 0.3603], ["C", 0.6667, 0.1667, 0.3603], ["C", 0.8333, 0.5, 0.3603], ["C", 0.0, 0.8333, 0.3603], ["C", 0.0, 0.3333, 0.3603], ["H", 0.1667, 0.6667, 0.3372], ["H", 0.3333, 0.0, 0.3372], ["H", 0.1667, 0.1667, 0.3372], ["H", 0.3333, 0.5, 0.3372], ["H", 0.5, 0.8333, 0.3372], ["H", 0.5, 0.3333, 0.3372], ["H", 0.6667, 0.6667, 0.3372], ["H", 0.8333, 0.0, 0.3372], ["H", 0.6667, 0.1667, 0.3372], ["H", 0.8333, 0.5, 0.3372], ["H", 0.0, 0.8333, 0.3372], ["H", 0.0, 0.3333, 0.3372], ["Si", 0.998, 0.5006, 0.0002], ["Si", 0.1629, 0.8323, 0.0001], ["Si", 0.0035, 0.0052, 0.0014], ["Si", 0.1659, 0.3348, 0.0], ["Si", 0.3324, 0.6709, 0.9997], ["Si", 0.3343, 0.1701, 0.0006], ["Si", 0.4975, 0.5028, 0.9988], ["Si", 0.6646, 0.8375, 0.0], ["Si", 0.4989, 0.0054, 0.0006], ["Si", 0.6673, 0.3387, 0.0], ["Si", 0.8321, 0.6815, 0.9969], ["Si", 0.8318, 0.169, 0.0008], ["C", 0.1656, 0.6672, 0.0137], ["C", 0.3309, 0.0016, 0.0134], ["C", 0.1693, 0.1714, 0.014], ["C", 0.3311, 0.5032, 0.013], ["C", 0.4985, 0.8373, 0.0132], ["C", 0.4997, 0.3368, 0.0134], ["C", 0.6637, 0.6701, 0.0128], ["C", 0.833, 0.0017, 0.0136], ["C", 0.666, 0.1706, 0.0139], ["C", 0.8334, 0.5089, 0.0116], ["C", 0.9997, 0.8368, 0.0137], ["C", 0.9996, 0.3349, 0.0139], ["Si", 0.1665, 0.6664, 0.0543], ["Si", 0.3328, 0.0002, 0.0543], ["Si", 0.1674, 0.1677, 0.0546], ["Si", 0.3329, 0.5007, 0.054], ["Si", 0.4997, 0.8337, 0.0543], ["Si", 0.5, 0.3341, 0.0541], ["Si", 0.6664, 0.6671, 0.0537], ["Si", 0.833, 0.9998, 0.0544], ["Si", 0.6665, 0.1674, 0.0544], ["Si", 0.8334, 0.5024, 0.0534], ["Si", 0.9995, 0.8332, 0.0542], ["Si", 0.0002, 0.3338, 0.0544], ["C", 0.1667, 0.5, 0.0678], ["C", 0.3333, 0.8333, 0.0678], ["C", 0.1667, 1.0, 0.0678], ["C", 0.3333, 0.3333, 0.0678], ["C", 0.5, 0.6667, 0.0678], ["C", 0.5, 0.1667, 0.0678], ["C", 0.6667, 0.5, 0.0678], ["C", 0.8333, 0.8333, 0.0678], ["C", 0.6667, 1.0, 0.0678], ["C", 0.8333, 0.3333, 0.0678], ["C", 0.0, 0.6667, 0.0678], ["C", 0.0, 0.1667, 0.0678], ["Si", 0.1667, 0.5, 0.1086], ["Si", 0.3333, 0.8333, 0.1086], ["Si", 0.1667, 1.0, 0.1086], ["Si", 0.3333, 0.3333, 0.1086], ["Si", 0.5, 0.6667, 0.1086], ["Si", 0.5, 0.1667, 0.1086], ["Si", 0.6667, 0.5, 0.1086], ["Si", 0.8333, 0.8333, 0.1086], ["Si", 0.6667, 1.0, 0.1086], ["Si", 0.8333, 0.3333, 0.1086], ["Si", 0.0, 0.6667, 0.1086], ["Si", 0.0, 0.1667, 0.1086], ["C", 0.1667, 0.6667, 0.1222], ["C", 0.3333, 0.0, 0.1222], ["C", 0.1667, 0.1667, 0.1222], ["C", 0.3333, 0.5, 0.1222], ["C", 0.5, 0.8333, 0.1222], ["C", 0.5, 0.3333, 0.1222], ["C", 0.6667, 0.6667, 0.1222], ["C", 0.8333, 0.0, 0.1222], ["C", 0.6667, 0.1667, 0.1222], ["C", 0.8333, 0.5, 0.1222], ["C", 0.0, 0.8333, 0.1222], ["C", 0.0, 0.3333, 0.1222], ["Si", 0.1667, 0.6667, 0.1629], ["Si", 0.3333, 0.0, 0.1629], ["Si", 0.1667, 0.1667, 0.1629], ["Si", 0.3333, 0.5, 0.1629], ["Si", 0.5, 0.8333, 0.1629], ["Si", 0.5, 0.3333, 0.1629], ["Si", 0.6667, 0.6667, 0.1629], ["Si", 0.8333, 0.0, 0.1629], ["Si", 0.6667, 0.1667, 0.1629], ["Si", 0.8333, 0.5, 0.1629], ["Si", 0.0, 0.8333, 0.1629], ["Si", 0.0, 0.3333, 0.1629], ["C", 1.0, 0.5, 0.1764], ["C", 0.1667, 0.8333, 0.1764], ["C", 0.0, 0.0, 0.1764], ["C", 0.1667, 0.3333, 0.1764], ["C", 0.3333, 0.6667, 0.1764], ["C", 0.3333, 0.1667, 0.1764], ["C", 0.5, 0.5, 0.1764], ["C", 0.6667, 0.8333, 0.1764], ["C", 0.5, 1.0, 0.1764], ["C", 0.6667, 0.3333, 0.1764], ["C", 0.8333, 0.6667, 0.1764], ["C", 0.8333, 0.1667, 0.1764], ["Si", 1.0, 0.5, 0.2172], ["Si", 0.1667, 0.8333, 0.2172], ["Si", 0.0, 0.0, 0.2172], ["Si", 0.1667, 0.3333, 0.2172], ["Si", 0.3333, 0.6667, 0.2172], ["Si", 0.3333, 0.1667, 0.2172], ["Si", 0.5, 0.5, 0.2172], ["Si", 0.6667, 0.8333, 0.2172], ["Si", 0.5, 1.0, 0.2172], ["Si", 0.6667, 0.3333, 0.2172], ["Si", 0.8333, 0.6667, 0.2172], ["Si", 0.8333, 0.1667, 0.2172], ["C", 0.1667, 0.6667, 0.2308], ["C", 0.3333, 0.0, 0.2308], ["C", 0.1667, 0.1667, 0.2308], ["C", 0.3333, 0.5, 0.2308], ["C", 0.5, 0.8333, 0.2308], ["C", 0.5, 0.3333, 0.2308], ["C", 0.6667, 0.6667, 0.2308], ["C", 0.8333, 0.0, 0.2308], ["C", 0.6667, 0.1667, 0.2308], ["C", 0.8333, 0.5, 0.2308], ["C", 0.0, 0.8333, 0.2308], ["C", 0.0, 0.3333, 0.2308], ["H", 0.1667, 0.6667, 0.2539], ["H", 0.3333, 0.0, 0.2539], ["H", 0.1667, 0.1667, 0.2539], ["H", 0.3333, 0.5, 0.2539], ["H", 0.5, 0.8333, 0.2539], ["H", 0.5, 0.3333, 0.2539], ["H", 0.6667, 0.6667, 0.2539], ["H", 0.8333, 0.0, 0.2539], ["H", 0.6667, 0.1667, 0.2539], ["H", 0.8333, 0.5, 0.2539], ["H", 0.0, 0.8333, 0.2539], ["H", 0.0, 0.3333, 0.2539], ["O", 0.1646, 0.3251, 0.9639], ["Hf", 0.1358, 0.662, 0.9368], ["O", 0.4136, 0.2538, 0.781], ["O", 0.4488, 0.6045, 0.6746], ["O", 0.4812, 0.4882, 0.6234], ["O", 0.3154, 0.9063, 0.7385], ["O", 0.504, 0.16, 0.678], ["O", 0.664, 0.8541, 0.964], ["O", 0.7981, 0.3978, 0.7729], ["O", 0.0137, 0.3145, 0.7375], ["O", 0.1741, 0.3465, 0.6276], ["O", 0.8313, 0.2869, 0.9075], ["Hf", 0.6106, 0.7621, 0.878], ["Hf", 0.981, 0.3001, 0.9366], ["O", 0.3021, 0.3306, 0.9121], ["O", 0.7291, 0.7981, 0.6795], ["O", 0.9791, 0.6271, 0.907], ["O", 0.6072, 0.356, 0.9039], ["Hf", 0.3061, 0.9781, 0.6553], ["Hf", 0.6051, 0.4145, 0.7658], ["O", 0.721, 0.1605, 0.7356], ["Hf", 0.8644, 0.8033, 0.7688], ["O", 0.7014, 0.4362, 0.7271], ["Hf", 0.5212, 0.3409, 0.7], ["O", 0.4976, 0.0117, 0.9648], ["O", 0.3256, 0.2933, 0.6889], ["Hf", 0.7028, 0.6018, 0.8279], ["Hf", 0.957, 0.8757, 0.7019], ["Hf", 0.8995, 0.5504, 0.6583], ["O", 0.1865, 0.1852, 0.742], ["O", 0.1214, 0.6032, 0.6769], ["O", 0.175, 0.8524, 0.8604], ["Hf", 0.5536, 0.6868, 0.7143], ["O", 0.7672, 0.7593, 0.73], ["O", 0.3317, 0.666, 0.6248], ["O", 0.8225, 0.3621, 0.6817], ["O", 0.7837, 0.7616, 0.8994], ["O", 0.0025, 0.4906, 0.9647], ["O", 0.9206, 0.7177, 0.8052], ["Hf", 0.7822, 0.2924, 0.81], ["O", 0.8313, 0.7256, 0.9629], ["O", 0.7827, 0.9292, 0.7778], ["O", 0.3337, 0.1061, 0.9079], ["O", 0.9855, 0.0218, 0.6285], ["Hf", 0.6775, 0.1979, 0.6538], ["O", 0.1315, 0.3447, 0.6817], ["O", 0.3091, 0.1498, 0.6289], ["O", 0.9924, 0.1331, 0.9205], ["O", 0.5506, 0.0598, 0.9134], ["O", 0.4837, 0.4992, 0.9642], ["Hf", 0.0959, 0.8892, 0.821], ["Hf", 0.4467, 0.1744, 0.8188], ["O", 0.8358, 0.1742, 0.9659], ["Hf", 0.976, 0.7989, 0.8832], ["O", 0.3571, 0.8736, 0.6854], ["O", 0.9601, 0.056, 0.685], ["Hf", 0.6969, 0.1135, 0.8782], ["Hf", 0.8704, 0.3948, 0.7292], ["O", 0.9824, 0.9323, 0.8505], ["O", 0.48, 0.6771, 0.9129], ["O", 0.6713, 0.6102, 0.7826], ["Sc", 0.1576, 0.1799, 0.6601], ["Hf", 0.1775, 0.1338, 0.9323], ["O", 0.0075, 0.5069, 0.6266], ["Hf", 0.2188, 0.7102, 0.7157], ["Hf", 0.518, 0.0203, 0.7154], ["O", 0.337, 0.1667, 0.964], ["Hf", 0.8644, 0.9975, 0.8205], ["Hf", 0.3647, 0.9579, 0.8826], ["O", 0.8185, 0.6528, 0.6272], ["Hf", 0.8079, 0.4473, 0.8881], ["Sc", 0.4292, 0.3387, 0.8797], ["O", 0.8213, 0.0742, 0.855], ["O", 0.2813, 0.9904, 0.7986], ["O", 0.1492, 0.4903, 0.9207], ["O", 0.4617, 0.1786, 0.7319], ["O", 0.1736, 0.8352, 0.6267], ["O", 0.6636, 0.4946, 0.6722], ["O", 0.3328, 0.2126, 0.8475], ["O", 0.7031, 0.7937, 0.8345], ["O", 0.5448, 0.8542, 0.7267], ["Hf", 0.2323, 0.5251, 0.6564], ["O", 0.1533, 0.8116, 0.9653], ["O", 0.6582, 0.3293, 0.9649], ["Sc", 0.3418, 0.503, 0.937], ["O", 0.5488, 0.5486, 0.8613], ["O", 0.0294, 0.5952, 0.7339], ["O", 0.6006, 0.1272, 0.8043], ["O", 0.8002, 0.325, 0.8543], ["O", 0.8116, 0.1505, 0.6273], ["O", 0.479, 0.4713, 0.7315], ["Sc", 0.8633, 0.1279, 0.7566], ["Hf", 0.8461, 0.8913, 0.9365], ["O", 0.3131, 0.8132, 0.9154], ["O", 0.5203, 0.1221, 0.8592], ["O", 0.6758, 0.0405, 0.6783], ["O", 0.0447, 0.8956, 0.7423], ["O", 0.3078, 0.5864, 0.7232], ["O", 0.0162, 0.0175, 0.9662], ["O", 0.0493, 0.9256, 0.9174], ["O", 0.6313, 0.3898, 0.8161], ["O", 0.7048, 0.9411, 0.9107], ["O", 0.5018, 0.0306, 0.6273], ["Hf", 0.8027, 0.9862, 0.656], ["O", 0.8933, 0.1913, 0.7991], ["Hf", 0.2222, 0.36, 0.7205], ["Hf", 0.625, 0.6292, 0.6496], ["Hf", 0.5151, 0.8668, 0.9346], ["O", 0.1631, 0.9976, 0.6794], ["O", 0.3372, 0.6813, 0.9633], ["O", 0.5138, 0.8842, 0.8709], ["O", 0.841, 0.6074, 0.8589], ["Hf", 0.2711, 0.0667, 0.7552], ["O", 0.0292, 0.9968, 0.7961], ["Hf", 0.5136, 0.1943, 0.9377], ["O", 0.6717, 0.8246, 0.6257], ["O", 0.9523, 0.7129, 0.6836], ["O", 0.6965, 0.3507, 0.6257]]}, "structure_after_r2scan": {"lattice_angstrom": [[9.228, 5.328, 0.0], [-9.228, 5.328, 0.0], [0.0, 0.0, 46.36]], "sites_fractional": [["Si", 0.0019, 0.5, 0.5907], ["Si", 0.1671, 0.8307, 0.5915], ["Si", 0.9986, 0.0025, 0.5929], ["Si", 0.1687, 0.3347, 0.5918], ["Si", 0.3333, 0.6666, 0.5902], ["Si", 0.3296, 0.1623, 0.5933], ["Si", 0.4944, 0.4948, 0.5892], ["Si", 0.6662, 0.8301, 0.5901], ["Si", 0.5001, 0.0036, 0.5915], ["Si", 0.6717, 0.3364, 0.5906], ["Si", 0.8334, 0.6639, 0.5912], ["Si", 0.8312, 0.1633, 0.5909], ["C", 0.1667, 0.6661, 0.577], ["C", 0.3323, 0.9992, 0.578], ["C", 0.1664, 0.1666, 0.5787], ["C", 0.3313, 0.4992, 0.5764], ["C", 0.5014, 0.8357, 0.5783], ["C", 0.4989, 0.3287, 0.5785], ["C", 0.6658, 0.6634, 0.5773], ["C", 0.8324, 0.9983, 0.5776], ["C", 0.6675, 0.1673, 0.5775], ["C", 0.836, 0.5013, 0.5769], ["C", 0.9996, 0.8343, 0.5793], ["C", 0.9994, 0.3308, 0.5785], ["Si", 0.1665, 0.6666, 0.5367], ["Si", 0.3331, 0.0, 0.5372], ["Si", 0.1667, 0.1665, 0.5375], ["Si", 0.3323, 0.4994, 0.5364], ["Si", 0.5002, 0.8341, 0.537], ["Si", 0.4993, 0.3315, 0.5372], ["Si", 0.6667, 0.666, 0.5366], ["Si", 0.8334, 0.9998, 0.5369], ["Si", 0.6667, 0.1666, 0.5368], ["Si", 0.8339, 0.5004, 0.5366], ["Si", 1.0, 0.8337, 0.5376], ["Si", 0.9999, 0.3327, 0.5372], ["C", 0.1667, 0.5, 0.5233], ["C", 0.3333, 0.8333, 0.5233], ["C", 0.1667, 1.0, 0.5233], ["C", 0.3333, 0.3333, 0.5233], ["C", 0.5, 0.6667, 0.5233], ["C", 0.5, 0.1667, 0.5233], ["C", 0.6667, 0.5, 0.5233], ["C", 0.8333, 0.8333, 0.5233], ["C", 0.6667, 1.0, 0.5233], ["C", 0.8333, 0.3333, 0.5233], ["C", 0.0, 0.6667, 0.5233], ["C", 0.0, 0.1667, 0.5233], ["Si", 0.1667, 0.5, 0.4825], ["Si", 0.3333, 0.8333, 0.4825], ["Si", 0.1667, 1.0, 0.4825], ["Si", 0.3333, 0.3333, 0.4825], ["Si", 0.5, 0.6667, 0.4825], ["Si", 0.5, 0.1667, 0.4825], ["Si", 0.6667, 0.5, 0.4825], ["Si", 0.8333, 0.8333, 0.4825], ["Si", 0.6667, 1.0, 0.4825], ["Si", 0.8333, 0.3333, 0.4825], ["Si", 0.0, 0.6667, 0.4825], ["Si", 0.0, 0.1667, 0.4825], ["C", 0.1667, 0.6667, 0.4689], ["C", 0.3333, 0.0, 0.4689], ["C", 0.1667, 0.1667, 0.4689], ["C", 0.3333, 0.5, 0.4689], ["C", 0.5, 0.8333, 0.4689], ["C", 0.5, 0.3333, 0.4689], ["C", 0.6667, 0.6667, 0.4689], ["C", 0.8333, 0.0, 0.4689], ["C", 0.6667, 0.1667, 0.4689], ["C", 0.8333, 0.5, 0.4689], ["C", 0.0, 0.8333, 0.4689], ["C", 0.0, 0.3333, 0.4689], ["Si", 0.1667, 0.6667, 0.4282], ["Si", 0.3333, 0.0, 0.4282], ["Si", 0.1667, 0.1667, 0.4282], ["Si", 0.3333, 0.5, 0.4282], ["Si", 0.5, 0.8333, 0.4282], ["Si", 0.5, 0.3333, 0.4282], ["Si", 0.6667, 0.6667, 0.4282], ["Si", 0.8333, 0.0, 0.4282], ["Si", 0.6667, 0.1667, 0.4282], ["Si", 0.8333, 0.5, 0.4282], ["Si", 0.0, 0.8333, 0.4282], ["Si", 0.0, 0.3333, 0.4282], ["C", 1.0, 0.5, 0.4147], ["C", 0.1667, 0.8333, 0.4147], ["C", 0.0, 0.0, 0.4147], ["C", 0.1667, 0.3333, 0.4147], ["C", 0.3333, 0.6667, 0.4147], ["C", 0.3333, 0.1667, 0.4147], ["C", 0.5, 0.5, 0.4147], ["C", 0.6667, 0.8333, 0.4147], ["C", 0.5, 1.0, 0.4147], ["C", 0.6667, 0.3333, 0.4147], ["C", 0.8333, 0.6667, 0.4147], ["C", 0.8333, 0.1667, 0.4147], ["Si", 1.0, 0.5, 0.3739], ["Si", 0.1667, 0.8333, 0.3739], ["Si", 0.0, 0.0, 0.3739], ["Si", 0.1667, 0.3333, 0.3739], ["Si", 0.3333, 0.6667, 0.3739], ["Si", 0.3333, 0.1667, 0.3739], ["Si", 0.5, 0.5, 0.3739], ["Si", 0.6667, 0.8333, 0.3739], ["Si", 0.5, 1.0, 0.3739], ["Si", 0.6667, 0.3333, 0.3739], ["Si", 0.8333, 0.6667, 0.3739], ["Si", 0.8333, 0.1667, 0.3739], ["C", 0.1667, 0.6667, 0.3603], ["C", 0.3333, 0.0, 0.3603], ["C", 0.1667, 0.1667, 0.3603], ["C", 0.3333, 0.5, 0.3603], ["C", 0.5, 0.8333, 0.3603], ["C", 0.5, 0.3333, 0.3603], ["C", 0.6667, 0.6667, 0.3603], ["C", 0.8333, 0.0, 0.3603], ["C", 0.6667, 0.1667, 0.3603], ["C", 0.8333, 0.5, 0.3603], ["C", 0.0, 0.8333, 0.3603], ["C", 0.0, 0.3333, 0.3603], ["H", 0.1667, 0.6667, 0.3372], ["H", 0.3333, 0.0, 0.3372], ["H", 0.1667, 0.1667, 0.3372], ["H", 0.3333, 0.5, 0.3372], ["H", 0.5, 0.8333, 0.3372], ["H", 0.5, 0.3333, 0.3372], ["H", 0.6667, 0.6667, 0.3372], ["H", 0.8333, 0.0, 0.3372], ["H", 0.6667, 0.1667, 0.3372], ["H", 0.8333, 0.5, 0.3372], ["H", 0.0, 0.8333, 0.3372], ["H", 0.0, 0.3333, 0.3372], ["Si", 0.9987, 0.4976, 0.0003], ["Si", 0.1635, 0.8294, 1.0], ["Si", 0.0039, 0.002, 0.0013], ["Si", 0.1668, 0.332, 0.0002], ["Si", 0.3334, 0.6679, 0.9998], ["Si", 0.335, 0.1672, 0.0006], ["Si", 0.4984, 0.5, 0.999], ["Si", 0.666, 0.835, 0.0002], ["Si", 0.4996, 0.0022, 0.0007], ["Si", 0.6672, 0.3351, 0.9999], ["Si", 0.8328, 0.6775, 0.9972], ["Si", 0.8327, 0.1666, 0.0008], ["C", 0.1663, 0.6647, 0.0136], ["C", 0.3315, 0.9989, 0.0133], ["C", 0.1696, 0.1685, 0.0138], ["C", 0.3321, 0.5008, 0.0131], ["C", 0.4995, 0.8348, 0.0132], ["C", 0.5003, 0.3343, 0.0134], ["C", 0.6646, 0.6676, 0.0128], ["C", 0.834, 0.9997, 0.0136], ["C", 0.6666, 0.1679, 0.0139], ["C", 0.8337, 0.5057, 0.0115], ["C", 0.0005, 0.8343, 0.0137], ["C", 0.0003, 0.3325, 0.0139], ["Si", 0.1666, 0.6659, 0.0542], ["Si", 0.3328, 0.9997, 0.0542], ["Si", 0.1675, 0.1671, 0.0545], ["Si", 0.3328, 0.5001, 0.054], ["Si", 0.4998, 0.8333, 0.0542], ["Si", 0.5, 0.3335, 0.0541], ["Si", 0.6665, 0.6666, 0.0538], ["Si", 0.8333, 0.9995, 0.0543], ["Si", 0.6665, 0.1668, 0.0544], ["Si", 0.8333, 0.5017, 0.0534], ["Si", 0.9996, 0.8328, 0.0542], ["Si", 0.0004, 0.3333, 0.0544], ["C", 0.1667, 0.5, 0.0678], ["C", 0.3333, 0.8333, 0.0678], ["C", 0.1667, 1.0, 0.0678], ["C", 0.3333, 0.3333, 0.0678], ["C", 0.5, 0.6667, 0.0678], ["C", 0.5, 0.1667, 0.0678], ["C", 0.6667, 0.5, 0.0678], ["C", 0.8333, 0.8333, 0.0678], ["C", 0.6667, 1.0, 0.0678], ["C", 0.8333, 0.3333, 0.0678], ["C", 0.0, 0.6667, 0.0678], ["C", 0.0, 0.1667, 0.0678], ["Si", 0.1667, 0.5, 0.1086], ["Si", 0.3333, 0.8333, 0.1086], ["Si", 0.1667, 1.0, 0.1086], ["Si", 0.3333, 0.3333, 0.1086], ["Si", 0.5, 0.6667, 0.1086], ["Si", 0.5, 0.1667, 0.1086], ["Si", 0.6667, 0.5, 0.1086], ["Si", 0.8333, 0.8333, 0.1086], ["Si", 0.6667, 1.0, 0.1086], ["Si", 0.8333, 0.3333, 0.1086], ["Si", 0.0, 0.6667, 0.1086], ["Si", 0.0, 0.1667, 0.1086], ["C", 0.1667, 0.6667, 0.1222], ["C", 0.3333, 0.0, 0.1222], ["C", 0.1667, 0.1667, 0.1222], ["C", 0.3333, 0.5, 0.1222], ["C", 0.5, 0.8333, 0.1222], ["C", 0.5, 0.3333, 0.1222], ["C", 0.6667, 0.6667, 0.1222], ["C", 0.8333, 0.0, 0.1222], ["C", 0.6667, 0.1667, 0.1222], ["C", 0.8333, 0.5, 0.1222], ["C", 0.0, 0.8333, 0.1222], ["C", 0.0, 0.3333, 0.1222], ["Si", 0.1667, 0.6667, 0.1629], ["Si", 0.3333, 0.0, 0.1629], ["Si", 0.1667, 0.1667, 0.1629], ["Si", 0.3333, 0.5, 0.1629], ["Si", 0.5, 0.8333, 0.1629], ["Si", 0.5, 0.3333, 0.1629], ["Si", 0.6667, 0.6667, 0.1629], ["Si", 0.8333, 0.0, 0.1629], ["Si", 0.6667, 0.1667, 0.1629], ["Si", 0.8333, 0.5, 0.1629], ["Si", 0.0, 0.8333, 0.1629], ["Si", 0.0, 0.3333, 0.1629], ["C", 1.0, 0.5, 0.1764], ["C", 0.1667, 0.8333, 0.1764], ["C", 0.0, 0.0, 0.1764], ["C", 0.1667, 0.3333, 0.1764], ["C", 0.3333, 0.6667, 0.1764], ["C", 0.3333, 0.1667, 0.1764], ["C", 0.5, 0.5, 0.1764], ["C", 0.6667, 0.8333, 0.1764], ["C", 0.5, 1.0, 0.1764], ["C", 0.6667, 0.3333, 0.1764], ["C", 0.8333, 0.6667, 0.1764], ["C", 0.8333, 0.1667, 0.1764], ["Si", 1.0, 0.5, 0.2172], ["Si", 0.1667, 0.8333, 0.2172], ["Si", 0.0, 0.0, 0.2172], ["Si", 0.1667, 0.3333, 0.2172], ["Si", 0.3333, 0.6667, 0.2172], ["Si", 0.3333, 0.1667, 0.2172], ["Si", 0.5, 0.5, 0.2172], ["Si", 0.6667, 0.8333, 0.2172], ["Si", 0.5, 1.0, 0.2172], ["Si", 0.6667, 0.3333, 0.2172], ["Si", 0.8333, 0.6667, 0.2172], ["Si", 0.8333, 0.1667, 0.2172], ["C", 0.1667, 0.6667, 0.2308], ["C", 0.3333, 0.0, 0.2308], ["C", 0.1667, 0.1667, 0.2308], ["C", 0.3333, 0.5, 0.2308], ["C", 0.5, 0.8333, 0.2308], ["C", 0.5, 0.3333, 0.2308], ["C", 0.6667, 0.6667, 0.2308], ["C", 0.8333, 0.0, 0.2308], ["C", 0.6667, 0.1667, 0.2308], ["C", 0.8333, 0.5, 0.2308], ["C", 0.0, 0.8333, 0.2308], ["C", 0.0, 0.3333, 0.2308], ["H", 0.1667, 0.6667, 0.2539], ["H", 0.3333, 0.0, 0.2539], ["H", 0.1667, 0.1667, 0.2539], ["H", 0.3333, 0.5, 0.2539], ["H", 0.5, 0.8333, 0.2539], ["H", 0.5, 0.3333, 0.2539], ["H", 0.6667, 0.6667, 0.2539], ["H", 0.8333, 0.0, 0.2539], ["H", 0.6667, 0.1667, 0.2539], ["H", 0.8333, 0.5, 0.2539], ["H", 0.0, 0.8333, 0.2539], ["H", 0.0, 0.3333, 0.2539], ["O", 0.166, 0.3216, 0.9641], ["Hf", 0.1378, 0.6567, 0.9371], ["O", 0.4189, 0.2417, 0.781], ["O", 0.4589, 0.6005, 0.6751], ["O", 0.4832, 0.4894, 0.624], ["O", 0.3218, 0.8968, 0.7379], ["O", 0.5086, 0.1522, 0.6781], ["O", 0.6662, 0.8492, 0.9641], ["O", 0.8017, 0.3816, 0.7726], ["O", 0.0198, 0.3031, 0.7378], ["O", 0.178, 0.3425, 0.6275], ["O", 0.8342, 0.2786, 0.9076], ["Hf", 0.6122, 0.7513, 0.8778], ["Hf", 0.9841, 0.2948, 0.9369], ["O", 0.3042, 0.3226, 0.912], ["O", 0.7394, 0.7928, 0.6794], ["O", 0.98, 0.6185, 0.9072], ["O", 0.61, 0.3457, 0.9037], ["Hf", 0.3108, 0.9703, 0.6549], ["Hf", 0.6109, 0.4004, 0.7654], ["O", 0.7288, 0.1498, 0.7347], ["Hf", 0.871, 0.7906, 0.7685], ["O", 0.709, 0.4264, 0.7269], ["Hf", 0.5276, 0.3333, 0.6999], ["O", 0.4987, 0.0059, 0.9648], ["O", 0.3312, 0.2835, 0.6891], ["Hf", 0.7053, 0.5882, 0.8279], ["Hf", 0.964, 0.8697, 0.7014], ["Hf", 0.9057, 0.5441, 0.658], ["O", 0.1939, 0.175, 0.7419], ["O", 0.1308, 0.5938, 0.6764], ["O", 0.1768, 0.8424, 0.8608], ["Hf", 0.5601, 0.6777, 0.7147], ["O", 0.773, 0.7493, 0.7299], ["O", 0.333, 0.6626, 0.6249], ["O", 0.8289, 0.3552, 0.6815], ["O", 0.7859, 0.7536, 0.8991], ["O", 0.0044, 0.4865, 0.9648], ["O", 0.9283, 0.7048, 0.805], ["Hf", 0.7884, 0.2802, 0.8101], ["O", 0.8325, 0.7184, 0.9629], ["O", 0.7881, 0.9157, 0.7777], ["O", 0.3373, 0.0996, 0.9077], ["O", 0.9885, 0.0179, 0.6284], ["Hf", 0.6813, 0.1923, 0.6533], ["O", 0.1409, 0.339, 0.6819], ["O", 0.3115, 0.1441, 0.629], ["O", 0.9965, 0.1292, 0.9205], ["O", 0.5534, 0.0516, 0.9133], ["O", 0.4851, 0.4952, 0.9644], ["Hf", 0.1009, 0.8778, 0.8209], ["Hf", 0.452, 0.1618, 0.8187], ["O", 0.8377, 0.1706, 0.9659], ["Hf", 0.9779, 0.7896, 0.8832], ["O", 0.3627, 0.8656, 0.6848], ["O", 0.9661, 0.0506, 0.6849], ["Hf", 0.7009, 0.1045, 0.8784], ["Hf", 0.8759, 0.3827, 0.7285], ["O", 0.9851, 0.921, 0.85], ["O", 0.4826, 0.6697, 0.9128], ["O", 0.6783, 0.5965, 0.7826], ["Sc", 0.1628, 0.1733, 0.6599], ["Hf", 0.1788, 0.1257, 0.9322], ["O", 0.0056, 0.5025, 0.6258], ["Hf", 0.2248, 0.6997, 0.7152], ["Hf", 0.5242, 0.011, 0.7148], ["O", 0.3381, 0.1623, 0.964], ["Hf", 0.8668, 0.984, 0.8203], ["Hf", 0.3678, 0.9488, 0.8826], ["O", 0.8224, 0.6481, 0.6271], ["Hf", 0.8112, 0.4381, 0.8883], ["Sc", 0.4298, 0.3233, 0.8799], ["O", 0.818, 0.0582, 0.8545], ["O", 0.2864, 0.9782, 0.7984], ["O", 0.1522, 0.4852, 0.921], ["O", 0.4715, 0.1718, 0.7323], ["O", 0.175, 0.8295, 0.6266], ["O", 0.6692, 0.488, 0.6723], ["O", 0.3343, 0.1949, 0.8474], ["O", 0.7059, 0.7802, 0.8341], ["O", 0.552, 0.8459, 0.7265], ["Hf", 0.2469, 0.5197, 0.6564], ["O", 0.1549, 0.8079, 0.9652], ["O", 0.6576, 0.3232, 0.9648], ["Sc", 0.3438, 0.4962, 0.937], ["O", 0.5506, 0.5353, 0.8611], ["O", 0.0367, 0.5821, 0.7335], ["O", 0.6071, 0.1145, 0.805], ["O", 0.8045, 0.3146, 0.8545], ["O", 0.8135, 0.1448, 0.6271], ["O", 0.4854, 0.4608, 0.7317], ["Sc", 0.8694, 0.1159, 0.7561], ["Hf", 0.847, 0.8821, 0.9367], ["O", 0.3152, 0.8065, 0.9156], ["O", 0.5243, 0.1118, 0.8592], ["O", 0.679, 0.0337, 0.6778], ["O", 0.0507, 0.8857, 0.7419], ["O", 0.3149, 0.5777, 0.7238], ["O", 0.0162, 0.0116, 0.966], ["O", 0.0504, 0.9184, 0.9169], ["O", 0.6355, 0.3763, 0.8163], ["O", 0.7074, 0.9331, 0.9106], ["O", 0.5035, 0.0264, 0.6271], ["Hf", 0.8077, 0.9809, 0.6559], ["O", 0.8976, 0.1786, 0.7987], ["Hf", 0.228, 0.3505, 0.7208], ["Hf", 0.6348, 0.6255, 0.6494], ["Hf", 0.5177, 0.8598, 0.9346], ["O", 0.1686, 0.991, 0.6791], ["O", 0.3384, 0.6758, 0.9633], ["O", 0.5155, 0.8739, 0.8712], ["O", 0.8446, 0.5974, 0.8588], ["Hf", 0.2783, 0.0562, 0.755], ["O", 0.0334, 0.984, 0.796], ["Hf", 0.5148, 0.1852, 0.9379], ["O", 0.6759, 0.8199, 0.6259], ["O", 0.9611, 0.7067, 0.6836], ["O", 0.6967, 0.345, 0.6258]]}, "definitions": "The barrier for holes is the channel's valence edge less the insulator's, and that for electrons is the insulator's conduction edge less the channel's. By our own rule, the glass's valence edge passes over one filled level for every 20 anions, which in oxides usually puts it 0.2 to 0.7 eV under the highest, and with nitrogen can put it further. Its conduction edge passes over up to as many empty levels that are spread over fewer than ten atoms.", "run_times": ["r²SCAN and HSE06 on the channel's crystal (8 atoms): 8 s on 16 vCPUs (Intel Xeon).", "melt, quench and vibrations of the glass with PET-MAD, 6 runs (106 atoms): 2,211 to 2,326 s each on 4 vCPUs (AMD EPYC).", "r²SCAN relaxation of the glass in the DFT code, 6 runs (106 atoms): 157 to 809 s each on 16 vCPUs (AMD EPYC, Intel Xeon).", "levels of the glass in the DFT code, once with HSE06 and twice with dielectric-dependent PBE0, 6 runs (106 atoms): 526 to 819 s each on 16 vCPUs (AMD EPYC, Intel Xeon).", "melt and quench of the insulator on the channel with PET-MAD, 10 runs (286 atoms): 603 to 2,320 s each on 16 vCPUs (AMD EPYC, Intel Xeon).", "r²SCAN relaxation of the stack in the DFT code, 10 runs (382 atoms): 383 to 850 s each on 16 vCPUs (AMD EPYC, Intel Xeon)."]}